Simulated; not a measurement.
{"formula": "CdSiAs2", "space_group": "I-42d", "property": "point defect", "of": {"defect": "Cd vacancy"}, "method": {"name": "HSE06 supercell at one k-point, with the atoms held where r²SCAN left them after a search in PBEsol, and corrected for its size, with a higher spin's energy counted from its closed shell's by a second code", "program": "VASP 6.6.1, with our DFT code for the band gap and the permittivities, our DFT code for the step to the valence-band top, our DFT code for the energy of a higher spin against its closed shell, and pydefect 0.10.1 for the correction", "known_error": "This sort of defect wasn't checked systematically, but donors' levels deeper than 0.1 eV were 0.3 eV from measured ones on average, and anion vacancies' 0.5 eV. Any check of this hybrid's levels against measurement, here or in the notes, used r²SCAN's step from the supercell's highest filled level to the valence-band top. None was repeated with the hybrid's own step, which is used here. That step is calculated in our DFT code, and is taken to be the same in VASP. None of those checks against measurement had a state whose energy was counted from its closed shell's by a second code, as one is here."}, "notes": ["Charges from +2 to −2 were calculated, in a supercell of 48 atoms whose images lie 10.8 Å apart. There, at one mean-value k-point, away from Γ, VASP relaxed 20 defect structures with PBEsol, and then, with r²SCAN, the best at each charge that the defect held. A relaxation stops, often at its first step in the second functional, once it is predicted to gain under 4 meV more in the first or 8 meV in the second, and that gain is counted. One that runs out of steps may have up to 50 meV left. The size correction (after Kumagai and Oba) uses a static permittivity of 13.5 to 14.1 by axis.", "At a charge of 0 or above, the vacancy's holes can bond the anions around it in many ways. So further starting structures brought those anions together, or moved one towards the empty site. The most promising new structures, if any, were also relaxed in r²SCAN, and count where it finds them clearly lower. A still lower one isn't ruled out."], "caution": "Some of these results are doubtful; see the notes after them.", "values": {"host_band_gap_eV": 1.43, "stable_charges": [0, -1, -2], "transition_levels": [{"charges": "0/-1", "above_valence_band_eV": null, "below_conduction_band_eV": null}, {"charges": "-1/-2", "above_valence_band_eV": null, "below_conduction_band_eV": null}]}, "structure": {"cell": {"a": 5.918, "c": 10.937}, "sites": [["Cd", "4a", 0, 0, 0], ["Si", "4b", 0, 0, 0.5], ["As", "8d", 0.2905, 0.25, 0.125]], "relaxed_in": "r²SCAN", "starting_structure": "a calculated one from the Materials Project"}, "ground_state": {"method": "r²SCAN", "program": "our DFT code", "energy_above_hull_meV_per_atom": 0, "magnetic_order": "none"}, "notes_on_the_results": {"notes": ["VASP then ran HSE06 on four of the defect's structures and on the perfect cell, with the atoms held. Those are the states that were stable in r²SCAN or might become so, and the hybrid hasn't tested any other charge. The valence-band top is the perfect cell's highest level, moved by HSE06's own step from its k-point to the true top, and the gap of 1.4 eV is HSE06's by our DFT code. The step from the perfect cell's highest filled level to the valence-band top is 0.41 eV, by two HSE06 runs in our DFT code on r²SCAN's structures: the perfect supercell at its one k-point, and the crystal's own cell on a k-mesh. Having only one k-point shifts that level, usually downwards through the exact exchange, and counting the step from it cancels that error.", "A carrier is widely spread in the hybrid. In so small a cell its exchange with itself and the size correction then make its level too deep, so that isn't settled. In our tests such acceptors came out 0.15 to 0.35 eV deeper than measured.", "As the Fermi level rises through the gap, the defect's charge goes from 0 to −1, then −2. (0/−1) isn't settled, and came out 0.03 eV above the valence-band top and 1.40 eV below the conduction-band bottom. (−1/−2) isn't settled, and came out 0.33 eV above the valence-band top and 1.09 eV below the conduction-band bottom.", "Counting from the valence-band top, the study from r²SCAN's energies, in the same gap, has (0/−1) not settled; (−1/−2) at 0.20 eV.", "At a charge of −2, its 4 nearest As (at first 2.65 Å away) move about 0.25 Å inwards. At a charge of −1, with one unpaired electron and 37% of the atoms' spin on one As, its 4 nearest As (at first 2.65 Å away) move about 0.25 Å inwards. At a charge of 0, with two unpaired electrons and 37% of the atoms' spin on two As, its 4 nearest As (at first 2.65 Å away) move by 0.1 to 0.4 Å inwards.", "Where a closed shell's last filled and first empty orbitals lay close in energy and were at least partly localised, our DFT code relaxed it in r²SCAN both without spin and as a triplet. For the charge of 0, where they lay 0.10 eV apart, the triplet was then relaxed in VASP too, and there it puts a hole into the valence band, and so isn't counted as a state of the defect; its total energy is 0.04 eV lower than the closed shell's. With the true, wider gap the defect might hold such a triplet, so the spin at 0 is unsure in r²SCAN. Our DFT code then ran HSE06 on both spins, each held at its own structure in r²SCAN. The higher spin's energy is VASP's for the closed shell plus our DFT code's difference, and its atoms' spins are our DFT code's, by Hirshfeld's partition. In HSE06 the triplet at 0 is 0.10 eV lower than the closed shell, and takes its place. That is too near for HSE06 to settle the spin. At the closed shell's structure instead, the triplet lies 0.03 eV lower than the closed shell. No state with opposed spins and no net moment was sought.", "At a charge of 0 and −1 a carrier has a wide orbital, which in so small a cell gains up to 0.11 eV too much by exchange with itself, so it may be bound that much less.", "Each charge's spin was chosen at a k-point that splits degenerate levels, and in PBEsol unless another came close there or a triplet was run as above, so a higher one may be the true one.", "Separate calculations, on this crystal or similar ones, suggest that, at a charge of +2, the vacancy may have a lower structure than this search found, in which an atom of another element has left its own site for the empty one. So the values that this is estimated to change most aren't given, and others may be off by some tenths of an eV. The other values and notes are for the structures that were found, which may persist behind a barrier that wasn't calculated.", "The remaining notes are on the crystal's structure and ground state.", "At its size, the gap in r²SCAN is typically 20 to 40% too narrow, by our tests, and can be under half the real one."]}, "run_times": {"this_property": ["Our DFT code, r²SCAN single point (8 atoms, 75 k-points): 4 s on 4 vCPUs (AMD EPYC).", "Our DFT code, HSE06 single point with band energies (8 atoms, 75 k-points, bands at 4 k-points): 55 s on 16 vCPUs (Intel Xeon).", "Our DFT code, r²SCAN single point with band energies (8 atoms, 5×5×5 k-mesh, bands at 4 k-points): 9 s on 4 vCPUs (AMD EPYC).", "Our DFT code, r²SCAN DFPT Γ-point phonons, permittivity and Born charges with their ground state (8 atoms, 147 k-points, further k-points of its own for the field's response): 3.1 min on 4 vCPUs (Intel Xeon 6975P-C).", "pydefect, finite-size charge corrections, 21 runs: 2 to 3 s each on 4 vCPUs, summing to 43 s.", "Our DFT code, r²SCAN relaxation of a supercell's atoms, to compare its spins, 2 runs (47 atoms, 1 k-point): 88 s (3 steps) and 3.5 min (spin-polarised, 4 steps) on 4 vCPUs (Intel Xeon).", "Our DFT code, HSE06 single point of a supercell, to compare its spins, 3 runs (47 atoms, 1 k-point): from 2.2 min to 5.5 min (spin-polarised) on 4 vCPUs (Intel Xeon), summing to 12 min.", "Our DFT code, HSE06 single point of the perfect supercell for the step to the valence-band top (48 atoms, 1 k-point): 12 s on 16 vCPUs (Intel Xeon).", "Our DFT code, HSE06 single point with band edges for the step to the valence-band top (8 atoms, 125 k-points): 12 s on 16 vCPUs (Intel Xeon).", "Its runs, timed or not, include those on the perfect crystal, and the semilocal search for the defect's structures."]}}